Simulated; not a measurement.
{"formula": "Sc6ZrSe8", "space_group": "Fm-3m", "property": "magnetic ground state among collinear orders", "method": {"name": "r²SCAN", "program": "dft", "known_error": "On metals with no moment on V to Ni or in an f shell in our tests, it told rightly whether a magnet has a net moment or is an antiferromagnet in 4 of 7, gave moments to 7 of 18 that have no magnetic order, and made weak magnets' moments several times too large. Its competing phases and elements may have used any of our builds. Put on one zero, their energies agreed within 0.13 meV per atom in nine of ten, but about one magnetic run in fifty ended in another state."}, "notes": ["The moments are spins alone, and a site's is that within a sphere whose radius is about 0.4 of its atom's shortest bond."], "caution": "Some of these results are doubtful; see the notes after them.", "structure": {"cell": {"a": 10.856}, "sites": [["Sc", "24d", 0, 0.25, 0.25], ["Zr", "4a", 0, 0, 0], ["Se", "8c", 0.25, 0.25, 0.25], ["Se", "24e", 0.2549, 0, 0]], "relaxed_in": "r²SCAN", "starting_structure": "a calculated one from the Alexandria database"}, "values": {"magnetic_order": "antiferromagnetic", "kind_of_order_is_decided_in_this_method": true, "net_moment_μB_per_formula_unit": 0.0, "site_moments_μB": {"Zr": [0.33, -0.33]}, "list_of_orders": [{"order": "the ground state's order (spins opposed in 2/3 of the Zr–Zr pairs at 7.68 Å)", "energy_meV_per_magnetic_atom": -5.0}, {"order": "no moments", "energy_meV_per_magnetic_atom": 0}]}, "ground_state": {"method": "r²SCAN", "program": "dft", "energy_above_hull_meV_per_atom": 47}, "notes_on_the_results": {"notes": ["By their coarse meshes of k-points, the list's energies can be several meV off.", "Spins are opposed in 2/3 of the Zr–Zr pairs at 7.68 Å and in none at 10.86 Å. The spins form alternating (100) layers, 5.4 Å apart. Only some starts reach its moments, and DFT often gives such a metal moments that the real one lacks, so this one's may not be real.", "This is the lowest state found from five collinear starts. The list's distances and energies, per Zr, are from rougher runs with fewer k-points, on the structure relaxed from parallel spins. With the full k-points, and relaxed only where that promised a gain, this state lies 7.8 meV per Zr below the state without moments. Relaxing this order promised next to no gain, so its structure is the one to which the parallel start relaxed."]}}